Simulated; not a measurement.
{"property": "core-level binding energies and their shifts (XPS)", "surface": "α-cristobalite SiO₂(101) with 4.9 single silanols per nm²", "species": "B(OEt)3 (triethoxyborane), adsorbed whole. No atom of it is within bonding distance of the surface. It accepts 3 hydrogen bonds.", "structure_from": "r²SCAN+rVV10 in our DFT code relaxed it, after a search with a learned potential. It's the lowest structure found in which the adsorbate stays whole, and its reactions, which may lead lower, weren't searched for. In that functional it lies at -1.05 eV from the clean slab and the free adsorbate.", "series": ["Core levels after adsorption of compounds of B on α-cristobalite SiO₂(101) with 4.9 single silanols per nm², changing the ligands", "Core levels after adsorption of the compounds M(OEt)3 on α-cristobalite SiO₂(101) with 4.9 single silanols per nm², changing the central atom M", "Core levels after adsorption of B(OEt)3 on the metals, nitrides and oxides that meet in selective deposition, changing the surface"], "slab": "The slab was cut from the bulk crystal, with two sheets of tetrahedra. Its lowest layers are held at the bulk's places, and their cut bonds are capped with H. Its top was annealed with the learned potential PET-MAD-S 1.6, and r²SCAN+rVV10 then chose among several forms. Here its cell has 67 O, 32 Si, 31 H, B and 6 C in all, on 1.63 nm², which makes 0.61 of the added species per nm².", "definition": "A binding energy is the energy that takes one electron out of that atom's core shell, with the other electrons relaxed and the nuclei held, as in the main line of an X-ray photoelectron spectrum (XPS). It counts from the clean face's vacuum level, with the substrate's own lines held where they are on the clean face, as spectra are aligned in practice. A measured spectrum counts from the sample's Fermi level, and so lies several eV lower, so it's the distances between the lines here, the substrate's included, that compare with one. A shift is this line less the other, so that a positive one is a higher binding energy. Its initial-state part is the change in the depth of the shell's Kohn–Sham level without a hole, and its final-state part is the rest, which is negative where the hole is better screened. Satellites, multiplets and vibrations are left out.", "method": "Plane-wave PAW DFT in VASP 6.6.1, in r²SCAN, HSE06 and PBEsol, all on that one structure, with a cutoff of 450 eV, real-space projectors, Gaussian smearing of 0.05 eV, the Γ point, and the Coulomb kernel cut off across the vacuum. The PAW files are O, Si_GW, H, B and C. Each energy is the difference of two self-consistent total energies, with and without the hole (ΔSCF). The hole is spherical and has no spin, and the rest of the core is frozen. The runs have no spin. The electron leaves the slab. Our own classical correction turns the thin slab, with a hole in every cell, into a thick solid with one hole. It treats the hole as a charge in a layered dielectric (after Komsa and Pasquarello, Phys. Rev. Lett. 110, 095505, 2013), whose permittivity is the slab's own answer to a field in r²SCAN. With a hole the bands' fillings are held, with few or no empty bands, so VASP's warnings of too few bands and of their order are expected. The energy is minimised until a step gains under 3 meV, or for at most 16 steps (twice, if those still gain over 30), in PBEsol from the ground state's orbitals, and then in each other functional from the last one's. That aims at the state which grows out of the ground state, though where the hole pulls an empty level down, electrons can drift into it. Charges are Bader's, from critic2, and count the hole's own. They're only a rough guide to a shift, since a hole makes its atom's basin swell, and the border between two atoms of one element moves easily. So a species' gain of Bader electrons overstates what the hole draws from the slab, most of all where its atom is bonded to the surface. A bond here is a distance within about 0.4 Å of the sum of two covalent radii.", "scale": "The calculation gives only differences, so each functional is made to match one measured line of each element, which no shift depends on: B 1s at 199.98 eV in BCl3 gas (as given by Beach, 1985); O 1s at 539.9 eV in H2O gas (as given by Ozaki et al., 2016); C 1s at 290.84 eV in CH4 gas (as given by Wang and Chong, 2025); Si 2p3/2 at 107.1 eV in SiH4 gas (our estimate from the 107.3 eV that Ozaki et al., 2016 give for Si 2p, which we take for the doublet's centre).", "known_errors": "Our lab check was on OH, water and small molecules on oxides, half of them on TiO₂. r²SCAN missed 14 measured shifts between two lines of one element in one sample by 0.30 eV on average, or 11% of their mean size (HSE06 by 0.31 eV and PBEsol by 0.29 eV), and by 1.1 at most, and had the right sign in 14 of the 14 of 0.2 eV or more. It missed 4 distances between lines of unlike elements by 0.34 eV on average, or 0.16% (HSE06 by 0.26 eV and PBEsol by 0.53 eV), and by 0.5 at most. That met our own marks. It had no case like this one, with such a species on this sort of substrate, so these values' errors may be larger. On the molecules by which we chose the PAW files, r²SCAN's shifts differed on average from those of all-electron PySCF, whose whole core relaxes, by 0.10 eV for B (3%; 5 molecules; 0.12 eV in the final-state part alone), 0.03 eV for O (2%; 8 molecules; 0.05 eV in the final-state part alone), 0.05 eV for C (1%; 10 molecules; 0.03 eV in the final-state part alone) and 0.18 eV for Si (7%; 6 molecules; 0.11 eV in the final-state part alone). In tests on a few insulators and semiconductors, a line moved by 0.03 eV on average and 0.16 at most with the holes twice as far apart, at the same coverage (21 holes, in PBEsol); by 0.03 eV on average and 0.10 at most with a thicker slab (9 holes, in PBEsol); by 0.01 eV on average and 0.08 at most with a finer k-mesh (15 holes, in PBEsol); by 0.03 eV on average and 0.13 at most with a cutoff of 600 eV and exact projectors (9 holes, in r²SCAN). Between our thin slabs of one compound, the distance of the substrate's own lines from each other varies by up to about 0.4 eV (0.7 in SrTiO₃). No shift of a surface species from a free molecule was checked against measurements, and such a one also has the error of the face's vacuum level. The lines are for this coverage, and include the field of the species in the other cells. In three PBEsol tests outside metals, a quarter of the coverage moved a line by 0.14 to 0.37 eV, or 14 to 27% of the species' change to the vacuum level. A line also depends on its structure: bonds 0.02 Å shorter moved one molecule's Hf 4f by 0.22 eV.", "substrate": {"about": "Its own lines are of a hole on one atom near the clean slab's middle, which is only 4 Å under its outermost atoms, moved by their initial-state shifts to the mean of that element's atoms there.", "binding_energy_eV": {"Si 2p3/2": {"r²SCAN": 108.64, "HSE06": 108.69, "PBEsol": 108.4}, "O 1s": {"r²SCAN": 537.97, "HSE06": 537.95, "PBEsol": 537.94}}, "electronic_permittivity_in_the_slab's_middle_in_r²SCAN": 2.2, "change_of_the_vacuum_level_from_the_clean_face's_in_r²SCAN_eV": -0.74}, "lines": [{"line": "B 1s", "atom": "B1", "which_is": "B in B(OEt)3 (which has no bond to the surface), bonded to 3 O", "atoms_like_it_with_itself": 1, "bond_lengths_ang": {"O": [1.36, 1.37, 1.37]}, "height_over_the_clean_face's_outermost_heavy_atom_ang": 2.1, "binding_energy_eV": {"r²SCAN": 198.57, "HSE06": 198.49, "PBEsol": 198.54}, "shifts": [{"from": "free B(OEt)3's B bonded to 3 O", "eV": {"r²SCAN": 0.96, "HSE06": 0.97, "PBEsol": 0.93}, "initial-state_part_in_r²SCAN_eV": 1.59, "final-state_part_in_r²SCAN_eV": -0.63}], "in_r²SCAN": {"bader_charge_without_and_with_the_hole_e": [2.36, 2.08], "species'_gain_of_bader_electrons_with_the_hole": 0.08, "correction_for_the_hole's_images_already_included_eV": 2.27}}, {"line": "O 1s", "atom": "O2", "which_is": "O in B(OEt)3 (which has no bond to the surface), bonded to B and C", "atoms_like_it_with_itself": 3, "bond_lengths_ang": {"B": [1.37], "C": [1.45]}, "hydrogen_bonds": ["accepted from O, 1.72 Å from the H"], "height_over_the_clean_face's_outermost_heavy_atom_ang": 2.1, "binding_energy_eV": {"r²SCAN": 538.8, "HSE06": 538.8, "PBEsol": 538.9}, "shifts": [{"from": "the substrate's own line", "eV": {"r²SCAN": 0.83, "HSE06": 0.85, "PBEsol": 0.96}, "initial-state_part_in_r²SCAN_eV": 0.78, "final-state_part_in_r²SCAN_eV": 0.05}, {"from": "free B(OEt)3's O bonded to B and C", "eV": {"r²SCAN": 0.87, "HSE06": 0.87, "PBEsol": 0.86}, "initial-state_part_in_r²SCAN_eV": 1.58, "final-state_part_in_r²SCAN_eV": -0.71}], "in_r²SCAN": {"bader_charge_without_and_with_the_hole_e": [-1.37, -0.78], "species'_gain_of_bader_electrons_with_the_hole": 0.08, "range_of_the_like_atoms'_initial-state_shifts_from_this_one_eV": [-0.21, 0.03], "correction_for_the_hole's_images_already_included_eV": 2.27}}, {"line": "C 1s", "atom": "C3", "which_is": "C in B(OEt)3 (which has no bond to the surface), bonded to 2 H, O and C", "atoms_like_it_with_itself": 3, "bond_lengths_ang": {"H": [1.09, 1.09], "O": [1.45], "C": [1.51]}, "height_over_the_clean_face's_outermost_heavy_atom_ang": 1.6, "binding_energy_eV": {"r²SCAN": 292.45, "HSE06": 292.51, "PBEsol": 292.4}, "shifts": [{"from": "free B(OEt)3's C bonded to 2 H, O and C", "eV": {"r²SCAN": 0.44, "HSE06": 0.45, "PBEsol": 0.39}, "initial-state_part_in_r²SCAN_eV": 1.14, "final-state_part_in_r²SCAN_eV": -0.7}], "in_r²SCAN": {"bader_charge_without_and_with_the_hole_e": [0.41, -0.58], "species'_gain_of_bader_electrons_with_the_hole": 0.06, "correction_for_the_hole's_images_already_included_eV": 2.23}}, {"line": "C 1s", "atom": "C4", "which_is": "C in B(OEt)3 (which has no bond to the surface), bonded to 3 H and C", "atoms_like_it_with_itself": 3, "bond_lengths_ang": {"H": [1.09, 1.09, 1.09], "C": [1.51]}, "height_over_the_clean_face's_outermost_heavy_atom_ang": 1.8, "binding_energy_eV": {"r²SCAN": 290.72, "HSE06": 290.73, "PBEsol": 290.7}, "shifts": [{"from": "free B(OEt)3's C bonded to 3 H and C", "eV": {"r²SCAN": 0.21, "HSE06": 0.22, "PBEsol": 0.17}, "initial-state_part_in_r²SCAN_eV": 0.87, "final-state_part_in_r²SCAN_eV": -0.66}], "in_r²SCAN": {"bader_charge_without_and_with_the_hole_e": [0.02, -1.13], "species'_gain_of_bader_electrons_with_the_hole": 0.05, "range_of_the_like_atoms'_initial-state_shifts_from_this_one_eV": [-0.06, 0.03], "correction_for_the_hole's_images_already_included_eV": 2.26}}], "agreement_of_the_functionals": {"shifts_whose_sign_they_agree_on": 5, "shifts_whose_sign_they_disagree_on": 0, "their_mean_span": "0.06 eV, or 9% of the shifts' mean size"}, "clean_face's_top_atoms'_binding_energies_in_r²SCAN_eV": ["O bonded to H and Si, 0.3 Å deep: 538.52", "O bonded to 2 Si, 1.3 Å deep: 538.13", "O bonded to 2 Si, 1.9 Å deep: 538.04", "O bonded to 2 Si, 2.9 Å deep: 537.98"], "structure": {"about": "In Å, with z along the outward normal. The atoms with lines are numbered, and the rest of the species and the slab's nearest atoms follow.", "cell_ang": [[12.857, 0.0, 0.0], [-2.052, 12.692, 0.0], [0.0, 0.0, 22.0]], "atoms": ["B1 0.00 0.00 0.00", "O2 1.10 -0.82 -0.03", "C3 1.44 1.92 -0.60", "C4 -3.51 -0.27 -0.34", "C 2.31 -2.75 0.73", "C 0.98 -2.24 0.24", "H 2.58 -2.29 1.68", "H 2.26 -3.83 0.86", "H 3.11 -2.54 0.01", "H 0.19 -2.40 0.97", "H 0.69 -2.73 -0.70", "C -2.40 0.28 0.52", "O -1.21 -0.52 0.33", "H -3.70 -1.32 -0.11", "H -4.44 0.28 -0.16", "H -3.28 -0.18 -1.40", "H -2.18 1.32 0.28", "H -2.65 0.22 1.58", "C 1.44 3.37 -0.19", "O 0.15 1.33 -0.29", "H 0.64 3.91 -0.69", "H 2.38 3.83 -0.47", "H 1.31 3.47 0.89", "H 2.22 1.35 -0.08", "H 1.61 1.82 -1.67", "H 2.09 -0.80 -1.44", "H -0.92 2.01 -1.46", "H -1.41 -1.47 -1.68", "O 1.38 0.67 -3.87", "H -3.66 2.15 -2.21", "H 2.65 -3.33 -2.35", "O 2.60 -1.08 -2.22", "O -0.99 -1.11 -2.46", "O -1.54 2.47 -2.07", "O -4.00 0.03 -4.05", "O 0.19 4.03 -3.43", "O -4.58 2.13 -2.51", "Si 2.72 -0.18 -3.56", "O 2.72 -4.29 -2.44", "O 4.38 5.18 -2.39", "O 3.96 0.86 -3.46", "Si -4.83 1.41 -3.96", "Si -1.09 3.05 -3.51", "Si -4.16 -1.53 -4.44", "O -0.34 -3.20 -3.98", "O -5.20 -2.26 -3.45", "O -2.70 -2.20 -4.25"]}, "run_times": ["the ground state of a slab in VASP, in PBEsol and then r²SCAN and then HSE06, with its answer to a field (137 atoms): 1,160 s on 16 vCPUs (Intel Xeon).", "a core hole of a slab in VASP, in PBEsol and then r²SCAN and then HSE06, 4 runs (137 atoms): 684 to 1,251 s each on 16 vCPUs (AMD EPYC, Intel Xeon)."]}